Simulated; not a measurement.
{"property": "capture of carriers at a defect's level", "host": "bixbyite Y₂O₃", "formula": "Y2O3", "space_group": "Ia-3", "defect": "Ni on a site of Y", "symbol": "Ni_Y", "level": "(0/-1)", "lies_on": "site 1 of Y's 2 kinds (6 O at a mean 2.28 Å in the crystal)", "series": ["Capture at the levels of Ni_Y in bixbyite Y₂O₃", "Capture at the (0/-1) level of Ni_Y in bixbyite Y₂O₃, alone and with a neighbouring defect", "Capture at the (0/-1) level of defects on a site of Y in bixbyite Y₂O₃", "Capture at the (0/-1) level of Ni on a cation's site, in several hosts"], "method": "Every value is calculated by DFT, and not measured, in our plane-wave PAW DFT code. Each is under its method's name: the screened hybrid HSE06; DD-r²SCAN, which is r²SCAN with a share of 1/ε∞ = 0.267 of unscreened exact exchange; the middle-range hybrid HISS; or plain r²SCAN, whose gap is too narrow. The cell has 160 sites, on r²SCAN's lattice, with one mean-value k-point and smooth cutoffs centred on 510 eV (HSE06 and HISS) and 540 eV (DD-r²SCAN and r²SCAN). Each charge's start came from a search of many sites, shapes and spins in r²SCAN and HSE06. HSE06 relaxed those starts. To find two states that a downhill path joins, one charge's structure is then given the other charge and relaxed. Each method relaxed both states at those spins, and followed each along the line through the minima, with closed shells kept unpolarised. Lower electronic states were searched for at both minima's structures, and not at the other points. The points take a looser SCF tolerance than the default, which moved a test's energy by under 0.2 meV. Where the carrier leaves its orbital on the defect, the difference of the two curves is extended as a straight line. Levels have Kumagai and Oba's correction (Phys. Rev. B 89, 195205), and count from that method's own band edges. The ions beyond the cell are added, as a second vibration that a point charge displaces, to the relaxation energies, Huang–Rhys factors, light, barriers and cross-sections. Cross-sections follow Alkauskas, Yan and Van de Walle (Phys. Rev. B 90, 075202), on each method's anharmonic curves. All take HSE06's electron–phonon coupling with the bands within 26 meV of the edge, uncorrected for the cell's charge, and a point charge's Sommerfeld factor at HSE06's harmonic mean mass. That analysis is by our own code. There is no spin–orbit coupling, dispersion term, vibrational entropy or narrowing of the gap by vibrations.", "lab_check": {"result": "This kind missed most of the marks that were set before it was compared with measurements. Only its levels passed. The figures are HSE06's, mostly for Si, Ge and GaN, and no gate oxide or silicon nitride was checked.", "levels": "Passed in HSE06 and DD-r²SCAN, and missed in the other two. 55 of 57 were found, and missed by 0.13 eV on average (10% of the gap), and by up to 0.67. DD-r²SCAN's missed by 0.13, HISS's by 0.18 and r²SCAN's by 0.28. Differences within a host missed by 0.14 eV, which is 90% of their mean size, though those over 0.2 eV had the right sign in 93% of pairs. The only three in oxides (Ga₂O₃ and ZnO) were all about 0.4 eV too shallow (34 to 71% of their depth). HSE06's gaps of GaN and AlN are 8% too narrow, and the other hybrids' 5 to 16% too wide. Oxides' gaps may be further off.", "relaxation_energies": "Missed. 20 were too large by 0.17 eV on average (53% of the measured mean), as an offset and not a factor, and the other hybrids' were larger still. In GaN about 0.07 eV of that comes from how the measured ones are defined. Changes within a host were good to 28%, and those over 0.1 eV had the right sign in 96% of pairs. Ten phonon energies were 37% too low, largely as they leave out the ions beyond the cell.", "light": "Missed. All 16 energies were too low, by 0.45 eV on average (17%; DD-r²SCAN's missed by 12% and HISS's by 11%) and by up to 1.3 in ZnO, though changes over 0.2 eV within a host all had the right sign. Ten widths in GaN were within 11% on average, but their order was unreliable.", "cross_sections": "Missed badly. 30 of 44 got a value. The 16 that release under three times their relaxation energy were off by a median factor of 10, and by up to 10⁵. The other 14 were off by a median factor of about 6,000, and by up to 10¹⁰ or more, nearly all too low, as were all 7 at attractive centres.", "barriers": "Missed. The cross-sections' own had a value for only 11, which missed by 0.02 eV on average, or as much as their size. Of the 16 classical barriers on the curves, 8 were under 0.1 eV, and the rest were 0.12 to 2.3 eV. So a high barrier or a small cross-section here doesn't show that the real capture is slow."}, "known_error": "A random sample, of 69 levels of 25 defects, was repeated in HSE06 in a cell about twice as large, at one k-point. In gaps over 2 eV the levels moved by 0.3% of the gap on average, the relaxation energies by 1.5% of their mean and the barriers by 5% of theirs. In narrower gaps those were 1.3%, 7% and 27%, the last mostly in a few cases. Cross-sections typically moved under twofold, but at worst by over 10⁵ (in Ge). By the later, fuller set of those repeats, about one in nine distances between the minima, and one in seven Huang–Rhys factors, moved by 10% or more. Searching 26 crossings in all coordinates changed their barriers by about 20% of their mean, and lowered 5 by over 0.1 eV. In a small cell, VASP's HSE06 repeated 172 sums of the two relaxation energies to 0.3% of their mean in the wider gaps, and to 0.5% in the narrower. In one more it ended in another electronic state, and was 55% higher. A barrier that rests on an extended curve is rough. Searching 47 defects again, with three times the random moves, found a state that was over 0.1 eV lower at 5 of their 154 stable charges (3%), all in oxides.", "definitions": "Q is the mass-weighted distance along the straight line from the higher charge's minimum (x = 0) to the lower's (x = 1). A charge's relaxation energy is its energy at the other's structure above its own minimum. Its phonon energy is from the cell's curvature along Q about that minimum, and its Huang–Rhys factor counts the phonons in its relaxation. A barrier on the curves is the least classical energy at which the two states meet, with the carrier at its band's edge. Tunnelling or a crossing off the line can make a real activation energy far lower, and a repulsive centre's field adds to it. Marcus's is (released − λ)²/4λ, for the mean relaxation energy λ, where the two are within twofold. A capture is inverted if it releases more than the final charge's relaxation energy. Light's energies are vertical ones, between the level and that band's edge. They're given where they lie in the gap and both charges keep the carrier on the defect, and don't show that it glows. A width is at half height, for a Gaussian. It takes one vibration along the line for all those in the cell, and so is narrower than they would give wherever soft and stiff ones both take part. A cross-section is for direct capture by many phonons alone, into one final structure, and is the coefficient over √(3kT/m), with the density-of-states mass. It leaves out capture through excited or hydrogen-like states, other vibrations, Auger capture and light, so a real one can be far larger. The carrier is taken to be in its band, though many oxides trap holes by themselves. A host's atom between the sites, with an empty site beside it, has sometimes just swung aside by about 1 Å, with its bonds whole. A small v is a vacancy.", "notes_with_values_in_HSE06_unless_they_name_another_method": ["In this host HSE06 traps a hole with no defect, about 0.13 eV from its band's edge. So a defect binds one only by as much as its level is deeper than that.", "Some of these results are doubtful; see the notes after them."], "band_gap_eV": {"HSE06": 5.66, "DD-r²SCAN": 6.82, "HISS": 6.42, "r²SCAN": 4.67}, "level_above_valence_band_eV": {"HSE06": 1.33, "DD-r²SCAN": 1.68, "HISS": 1.58, "r²SCAN": 1.17}, "distance_between_the_minima_u½Å": {"HSE06": 2.74, "DD-r²SCAN": 2.57, "HISS": 2.91, "r²SCAN": 2.46}, "longest_move_of_an_atom_Å": {"HSE06": 0.25, "DD-r²SCAN": 0.24, "HISS": 0.27, "r²SCAN": 0.23}, "part_of_each_relaxation_energy_from_ions_beyond_the_cell_eV": 0.29, "states": [{"charge": 0, "net_spin_μB": 1, "structure_in_HSE06": "One Ni lies on a 6-fold site of Y, with 6 O at 2.00 to 2.34 Å.", "relaxation_is_a_rough_one_from_an_extended_curve_in": "HSE06", "relaxation_energy_eV": {"HSE06": 1.13, "DD-r²SCAN": 1.02, "HISS": 1.18, "r²SCAN": 1.0}, "phonon_energy_meV": {"HSE06": 37, "DD-r²SCAN": 35, "HISS": 38, "r²SCAN": 38}, "Huang_Rhys_factor": {"HSE06": 27.0, "DD-r²SCAN": 25.0, "HISS": 28.0, "r²SCAN": 23.0}}, {"charge": -1, "net_spin_μB": 2, "structure_in_HSE06": "One Ni lies on a 6-fold site of Y, with 6 O at 2.24 Å.", "relaxation_energy_eV": {"HSE06": 1.46, "DD-r²SCAN": 1.38, "HISS": 1.64, "r²SCAN": 1.27}, "phonon_energy_meV": {"HSE06": 33, "DD-r²SCAN": 34, "HISS": 33, "r²SCAN": 34}, "Huang_Rhys_factor": {"HSE06": 40.0, "DD-r²SCAN": 36.0, "HISS": 45.0, "r²SCAN": 33.0}}], "electron_capture": {"reaction": "Ni_Y(0) + e⁻ → Ni_Y(-1)", "centre": "neutral", "energy_released_eV": {"HSE06": 4.33, "DD-r²SCAN": 5.14, "HISS": 4.84, "r²SCAN": 3.5}, "Marcus's_barrier_eV": {"HSE06": 1.78, "DD-r²SCAN": "over 2.5", "HISS": 2.08, "r²SCAN": 1.23}, "emitted_light_eV": {"HSE06": 2.87, "DD-r²SCAN": 3.75, "HISS": 3.2, "r²SCAN": 2.23}, "its_width_at_0_K_eV": {"HSE06": 0.63, "DD-r²SCAN": 0.64, "HISS": 0.68, "r²SCAN": 0.59}, "absorbed_light_that_frees_the_carrier_eV": {"DD-r²SCAN": 6.16, "HISS": 6.02, "r²SCAN": 4.51}, "doubts_on_the_cross_section": "The coupling along the line is very weak, as it is where symmetry forbids it, so other vibrations, or a band just past the edge, may carry the capture.", "direct_multiphonon_cross_section_at_300_K_cm²": {"HSE06": "under 1e-24", "DD-r²SCAN": "under 1e-24", "HISS": "under 1e-24", "r²SCAN": "under 1e-24"}, "in_HSE06": {"coupling_eV_per_u½Å": 0.0038, "coupling_taken_at": "Ni_Y(0)", "Sommerfeld_factor_at_300_K": 1.0}}, "hole_capture": {"reaction": "Ni_Y(-1) + h⁺ → Ni_Y(0)", "centre": "attractive", "energy_released_eV": {"HSE06": 1.33, "DD-r²SCAN": 1.68, "HISS": 1.58, "r²SCAN": 1.17}, "barrier_rests_on_an_extended_curve_in": "HSE06, DD-r²SCAN, HISS and r²SCAN", "barrier_on_the_curves_eV": {"HSE06": 0.01, "HISS": 0.06, "r²SCAN": 0.0}, "Marcus's_barrier_eV": {"HSE06": 0.0, "DD-r²SCAN": 0.05, "HISS": 0.01, "r²SCAN": 0.0}, "emitted_light_eV": {"DD-r²SCAN": 0.66, "HISS": 0.4, "r²SCAN": 0.16}, "absorbed_light_that_frees_the_carrier_eV": {"HSE06": 2.79, "DD-r²SCAN": 3.07, "HISS": 3.22, "r²SCAN": 2.44}, "doubts_on_the_cross_section": "A value over 1.5e-14 cm² passes what s-wave scattering allows at 300 K, so it only shows that the capture is very fast.", "direct_multiphonon_cross_section_at_300_K_cm²": {"HSE06": 2e-14, "DD-r²SCAN": 1.7e-15, "HISS": 8e-15, "r²SCAN": 1.9e-14}, "its_range_among_the_hybrids_in_decades": 1.1, "in_HSE06": {"coupling_eV_per_u½Å": 0.0055, "coupling_taken_at": "Ni_Y(0)", "Sommerfeld_factor_at_300_K": 20.0, "coefficient_at_300_K_cm³_per_s": 1.3e-07, "cross_section_cm²": {"150 K": 3.9e-14, "450 K": 1.3e-14}, "its_activation_energy_near_300_K_eV": -0.03}}, "agreement_between_methods": {"the_level_lies": {"in the gap's lower half": "HSE06, DD-r²SCAN, HISS and r²SCAN"}, "the_lower_barrier_on_the_curves_is": {"the hole's": "HSE06, DD-r²SCAN, HISS and r²SCAN"}, "the_electron's_capture_is": {"inverted": "HSE06, DD-r²SCAN, HISS and r²SCAN"}, "the_hole's_capture_is": {"inverted": "HSE06, DD-r²SCAN, HISS and r²SCAN"}, "range_of_λ_among_the_hybrids_as_percent_of_its_mean": 16}, "atoms_in_HSE06": {"orbital_that_takes_the_carrier": "By Löwdin's projections at x = 0.5 and one k-point, which can make like atoms differ, it has 23% on Ni1 (mostly d), 16% on O4 (mostly p), 16% on O3 (mostly p), 16% on O1 (mostly p) and 16% on O2 (mostly p), and 0% on the half of the atoms that is furthest from the defect.", "bonds_and_near_distances_that_change_most_Å_from_0_to_-1": ["O1–Ni1 2.000 → 2.241", "O3–Ni1 2.001 → 2.242", "O2–Ni1 2.000 → 2.241", "O4–Ni1 2.002 → 2.240", "O1–Y1 2.355 → 2.236", "O1–Y2 2.342 → 2.223"], "columns": "atom | place at x = 0, in Å from the defect's middle | move to x = 1, in Å | moments at x = 0 and 1, in μB | Bader charges likewise", "nearest_atoms": ["Ni1 | 0.00 0.00 0.00 | 0.00 0.00 0.00 | 1.10 1.75 | 1.48 1.33", "O5 | 1.52 1.42 -1.04 | -0.06 -0.06 0.04 | 0.06 0.04 | -1.43 -1.45", "O6 | -1.53 -1.43 1.05 | 0.06 0.06 -0.04 | 0.06 0.04 | -1.43 -1.45", "Y1 | -0.03 -2.62 2.24 | 0.04 0.02 0.01 | 0.00 0.00 | 2.23 2.23", "Y2 | 2.96 0.04 2.63 | 0.01 -0.03 0.00 | 0.00 0.00 | 2.23 2.23"]}, "curves_in_HSE06": {"columns": "x | Q in u½Å | the cell's energy in eV above its own minimum, of Ni_Y(0) | of Ni_Y(-1). Brackets mark a point that the curve leaves out, as one charge's electrons are changing their state there or before it, and a dash one that wasn't obtained.", "points": ["-1.16 | -3.17 | 2.647 | (7.137)", "-0.90 | -2.47 | 1.440 | 5.235", "-0.63 | -1.74 | 0.637 | 3.617", "-0.37 | -1.02 | 0.196 | 2.391", "0.00 | 0.00 | 0.000 | 1.166", "0.25 | 0.69 | 0.067 | 0.621", "0.50 | 1.37 | 0.241 | 0.262", "0.75 | 2.06 | 0.490 | 0.062", "1.00 | 2.74 | – | 0.000", "1.37 | 3.76 | – | 0.123", "1.82 | 5.01 | – | 0.575", "2.32 | 6.36 | – | 1.375", "2.86 | 7.86 | – | 2.574"]}, "host_crystal": {"primitive_cell_Å": ["5.3045 5.3045 5.3045", "5.3045 -5.3045 -5.3045", "-5.3045 5.3045 -5.3045"], "supercell_matrix": [[-1, 1, 0], [0, -1, 1], [1, 2, 1]], "nearest_image_Å": 15, "means_over_directions_in_r²SCAN": {"optical_permittivity": 3.75, "static_permittivity": 12.8, "mean_longitudinal_optical_phonon_meV": 74}, "masses_of_one_band_and_valley_in_HSE06": {"electron": {"density_of_states": 0.52, "harmonic_mean": 0.52}, "hole": {"density_of_states": 2.9, "harmonic_mean": 2.5}}}, "notes_on_the_results": {"notes_with_values_in_HSE06_unless_they_name_another_method": ["In DD-r²SCAN and r²SCAN the carrier changes its orbital on the defect between the minima. The curves keep to one orbital, so barriers beyond that change are less sure."]}, "run_times": ["HSE06 relaxation and search for lower electronic states in our DFT code, 3 runs (160 atoms): 34 to 80 s each on one H100.", "HSE06 in our DFT code: both charges' relaxations, the points of both curves, and the searches for lower electronic states (160 atoms): 380 s on one H100.", "HSE06 relaxation of the perfect supercell, and band edges in the primitive cell, in our DFT code (160 atoms): 20 s on one H200.", "HSE06 electron–phonon couplings with the band edges in our DFT code (160 atoms): 231 s on one H100.", "DD-r²SCAN in our DFT code: both charges' relaxations, the points of both curves, and the searches for lower electronic states (160 atoms): 592 s on one H100.", "DD-r²SCAN relaxation of the perfect supercell, and band edges in the primitive cell, in our DFT code (160 atoms): 20 s on one H200.", "HISS in our DFT code: both charges' relaxations, the points of both curves, and the searches for lower electronic states (160 atoms): 495 s on one H100.", "HISS relaxation of the perfect supercell, and band edges in the primitive cell, in our DFT code (160 atoms): 37 s on one H200.", "r²SCAN in our DFT code: both charges' relaxations, the points of both curves, and the searches for lower electronic states (160 atoms): 2,082 s on 32 vCPUs (AMD EPYC 9755).", "r²SCAN relaxation of the perfect supercell, and band edges in the primitive cell, in our DFT code (160 atoms): 18 s on 32 vCPUs (AMD EPYC)."]}